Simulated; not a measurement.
{"formula": "Mn5Ge3", "space_group": "P6_3/mcm", "property": "surface energy and work function", "of": {"face": "(0 0 0 1)", "terminations": ["Mn3Ge3, with 2 Mn at 1.25 Å beneath it as cut", "2 Mn, with Mn3Ge3 at 1.25 Å beneath it as cut"]}, "method": {"name": "r²SCAN on a slab", "program": "dft", "known_error": "In our r²SCAN tests on four faces of Fe and Ni, work functions were 0.25 to 1.0 eV too low, and Fe's mean surface energy matched measurement; other magnets' are untested."}, "notes": ["The slab was started in the crystal's magnetic order, and no other was tried at the face.", "The surface stress is rough: in our test on one face of a metal, it went from 0.8 to 1.9 N/m with the mesh and the thickness.", "The moments are sizes, for each element's outermost atoms, however deep those lie. Each is within a sphere whose radius is about 0.4 of its atom's shortest bond, so a change in that bond at the face changes the value by that alone.", "The cut breaks 31.3 Mn–Mn (2.50 to 3.05 Å) and 26.8 Mn–Ge (2.54 to 2.73 Å) bonds per nm², for the two new faces together.", "The slab's two sides differ, so its energy and stress are their means, and any pair of numbers is in the order of the terminations.", "The slab is bare and stoichiometric. A learned potential (PET-OMat) chose its cut and starting positions, from which r²SCAN relaxed it, with its middle held. A reconstruction may have been missed, and no other thickness was tried.", "The remaining notes are on the crystal's structure and ground state.", "r²SCAN can give a metal moments that are too large, or that the real one lacks, and can choose the wrong order.", "r²SCAN's large moments on Mn made several metals' volumes over 5% too large in our tests."], "structure": {"cell": {"a": 7.19, "c": 5.002}, "sites": [["Mn", "4d", "1/3", "2/3", 0], ["Mn", "6g", 0.2413, 0, 0.25], ["Ge", "6g", 0.6052, 0, 0.25]], "relaxed_in": "r²SCAN", "starting_structure": "a calculated one from the Materials Project", "slab": {"atoms": 48, "thickness_A": 15.0, "surface_cell": {"a": 7.19, "b": 7.19, "gamma": 120.0}}}, "values": {"mean_surface_energy_J_per_m2": 1.2, "work_function_eV": [4.48, 3.62], "mean_tensile_surface_stress_averaged_over_directions_N_per_m": 0.5, "outer_atoms_move_out_from_slab_middle_A": [{"Mn": -0.1, "Ge": 0.2}, {"Mn": 0.23}], "moment_within_spheres_of_topmost_atoms_μB": [{"Mn": 3.68}, {"Mn": 3.95}], "their_moment_within_spheres_in_the_crystal_μB": [{"Mn": 3.45}, {"Mn": 2.75}]}, "ground_state": {"method": "r²SCAN", "program": "dft", "energy_above_hull_meV_per_atom": 0, "magnetic_order": "ferromagnetic"}, "notes_on_the_results": {"notes": ["Another cut of this face gives 1.11 J/m²."]}, "run_times": {"this_property": ["The learned potential PET-OMat, first guess at the structure, which DFT may not use (16 atoms): 7 s on 4 vCPUs (Intel Xeon).", "The learned potential PET-OMat, screening and relaxations of candidate slabs, 3 runs (at most 96 atoms): from 62 s (1 face) to 2.3 min (11 faces) on 16 vCPUs, summing to 4.5 min.", "r²SCAN relaxation in a fixed cell, 4 runs (spin-polarised, cell with vacuum): from 99 s (32 atoms, 48 k-points, 5 steps) to 5.3 min (80 atoms, 18 k-points, 5 steps) on 16 vCPUs, summing to 12 min.", "r²SCAN single point, 7 runs (spin-polarised): from 24 s (16 atoms, 832 k-points) to 5.5 min (16 atoms, 1,120 k-points) on 16 vCPUs (AMD EPYC), summing to 17 min.", "Together these used 9.0 vCPU-hours.", "These runs were for 4 cuts of its faces together."]}}